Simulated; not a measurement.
{"material": "amorphous SiO₂/largely crystalline HfO₂ with an oxide layer of 50% Gd and 50% Sc, at 3.6×10¹⁴ cations/cm²", "family": "thinner and thicker dipole layers between amorphous silica and largely crystalline hafnia", "design": {"dopant": "Gd", "codopant": "Sc", "share": 50, "cations": 4}, "added_cations_1e14_per_cm2": {"Gd": 1.81, "Sc": 1.81}, "method": "Learned potentials made this structure. NEP89 quenched the two films, and PET-MAD relaxed them, and then, with every mass set to 25 u, melted the middle of the stack at 5000 K, held it at 3200 K for 4.5 ps, cooled it to 1400 K in 9 ps and then to 100 K, and relaxed it. r²SCAN in VASP at 420 eV (PAW, Γ point, dipole correction) then relaxed it for up to 12 steps, towards 0.12 eV/Å. Atoms tagged 0 stayed where the potentials put them, and those tagged 2 moved as one body. A threshold shift is the vacuum step of a blank, which is the same stack with a layer of HfO₂, less this stack's. The learned potential is poor for open 4f shells, so it melted Y in place of Gd, and only the DFT relaxation tells the two apart. There Gd is trivalent, with its 4f electrons held in the core, so their levels are left out of the gap. Our DFT code has no PAW file of Eu, Gd or Yb with 4f in the core, so VASP calculated these cells. The undoped ones are our DFT code's. The blank's layer has as many cations as this one. What HSE06 adds to the blank is taken from a blank with eight. No cell was tested for whether bonds still join the silica to the hafnia.", "check_against_measurements": "At this dose the method failed its check. With La, Al and Y, mean shifts from the blank were 0.165 V off, where predicting no shift gives 0.166, though the three came out in the measured order. From the stack with no layer, which wasn't the check's zero, they were 0.05 V off. The measured values were interpolated or scaled from other doses, and the other elements and quantities are unchecked at this one. Measured with Gd alone, in other stacks: about −0.35 V from a cap of unknown dose, though +0.11 V without the gate's silicon overlayer (Caraveo-Frescas et al., Applied Physics Letters, 2012). Measured with Sc alone, in other stacks: −0.05 V for a whole film of its oxide, with fixed charge taken out (Adachi et al., ECS Transactions 11(4), 157, 2007).", "limits": "There is no silicon channel, gate metal or fixed charge, and the layer was put at the interface by hand. The potentials have no explicit long-range electrostatics. PET-MAD's energies favour large dipoles more than r²SCAN's do, so it probably exaggerates differences between layers. The slab's free faces can set its gap. The melt's height is fixed by an assumed volume for each oxide, which the added thickness mostly repeats.", "note": "This is one small glass. Its step scatters from glass to glass by 0.6 to 1.2 V, depending on the layer, so only the mean of many is a prediction. A state's shares are of its weight inside VASP's PAW spheres, and another division would give other shares.", "zero_of_the_shifts": "The blank only adds HfO₂ to HfO₂, which should shift nothing, yet its vacuum step lies 0.21 ± 0.05 V from that of the stack with no layer, for an unknown cause. So the zero of these shifts is unsure by about that much, and those from the blank were mostly more negative than the measured ones. This layer's mean shift is negative from the blank and positive from the stack with no layer, so the calculation doesn't show which way it moves a threshold.", "threshold_shift_of_all_cells_V": {"mean": -0.132, "standard_error": 0.083, "cells": 128, "mean_from_the_stack_with_no_layer": 0.081}, "r2SCAN": {"vacuum_step_hafnia_less_silica_eV": -3.026, "slab_gap_eV": 3.292, "highest_filled_state_shares": {"O": 0.93, "Si": 0.01, "Hf": 0.02, "Gd": 0.03, "Sc": 0.01}, "lowest_empty_state_shares": {"O": 0.16, "Si": 0.0, "Hf": 0.83, "Gd": 0.0, "Sc": 0.0}, "threshold_shift_V": 1.132, "largest_force_left_eV_per_angstrom": 0.71, "dopants": {"Gd": {"effective_coordination_number": 5.17, "oxygen_bond_angstrom": 2.325, "share_of_its_oxygens_on_Si": 0.22, "share_of_its_oxygens_on_Hf": 0.89}, "Sc": {"effective_coordination_number": 4.23, "oxygen_bond_angstrom": 2.052, "share_of_its_oxygens_on_Si": 0.5, "share_of_its_oxygens_on_Hf": 0.5}}, "Si_O_Si_bridges": 43, "oxygens_on_one_Si": 10, "O_O_bonds": 0}, "structure_from_the_learned_potentials": {"cell_angstrom": [10.5, 10.5, 28.0], "elements": "O O O Si O Si O Si O O O Si Si O Si O Si O O Si O O O Si Si O O O Si Si O Si O Si O Si O Si O Si O O Si O Si O O O O Si O O O O O O O O O O Si O Si O Si O O O O O Si O O O O O Hf O Hf Hf Hf Hf O O O O Hf O O Hf O O Hf O O Hf O O Hf O O O Hf O O O O Hf O Hf Hf O O O Hf O Hf O Hf O Hf O O Hf O O O O O O O O O O Hf Hf O Hf O Hf O O Hf O O Gd O Sc Gd O O Sc O O", "tags": "0001011001011100000101101101110001101010100110110100101011000011010100011111211122112121222222122211211121212212221112121112222121121121221221121111111111", "positions_angstrom": [[5.747, 2.725, 7.754], [1.735, 3.892, 5.785], [0.318, 4.396, 7.932], [6.213, 3.147, 9.247], [6.294, 5.914, 7.614], [4.765, 4.206, 11.56], [0.681, 4.128, 10.605], [0.259, 4.372, 6.304], [9.318, 0.576, 5.523], [6.544, 5.62, 13.997], [5.131, 6.697, 5.518], [10.144, 8.784, 13.391], [0.427, 5.192, 9.406], [0.343, 2.272, 12.359], [8.843, 1.992, 6.184], [10.344, 5.91, 5.901], [7.461, 5.685, 8.716], [9.013, 8.357, 6.163], [1.593, 8.544, 7.887], [6.768, 7.912, 10.626], [6.5, 4.325, 5.563], [5.693, 8.873, 9.886], [10.286, 10.172, 12.551], [5.953, 2.95, 6.165], [1.691, 7.898, 9.362], [6.426, 7.709, 12.198], [3.918, 0.04, 8.75], [0.439, 8.419, 10.245], [9.611, 7.637, 10.741], [4.283, 8.961, 9.104], [9.634, 3.344, 5.694], [9.035, 6.769, 6.365], [1.346, 0.962, 8.556], [10.454, 3.858, 12.072], [3.354, 3.502, 11.915], [6.416, 5.857, 5.984], [1.84, 0.547, 11.22], [2.049, 9.017, 6.405], [6.615, 1.893, 10.181], [10.226, 0.905, 8.587], [6.872, 6.412, 10.021], [4.352, 7.884, 7.857], [3.193, 3.701, 6.513], [1.636, 6.276, 9.233], [5.617, 6.627, 13.134], [0.735, 9.336, 5.547], [3.074, 8.391, 10.035], [5.995, 3.368, 12.247], [9.304, 1.963, 7.753], [6.359, 1.808, 11.81], [8.743, 6.346, 7.938], [9.842, 10.011, 7.86], [9.8, 3.468, 18.811], [4.4, 3.028, 5.6], [8.272, 8.467, 10.336], [3.531, 5.275, 6.994], [5.026, 4.032, 9.948], [4.721, 5.732, 12.103], [7.236, 1.981, 5.848], [2.794, 10.474, 6.512], [9.833, 9.723, 6.26], [7.792, 6.409, 5.41], [0.283, 0.831, 11.534], [7.524, 1.153, 12.671], [3.943, 6.858, 6.62], [9.886, 0.949, 10.178], [7.516, 4.09, 9.033], [9.548, 7.618, 12.368], [2.828, 7.73, 5.807], [3.059, 2.506, 7.635], [2.815, 0.906, 7.865], [4.943, 0.984, 11.989], [2.423, 8.095, 18.971], [1.91, 0.13, 18.059], [9.734, 6.12, 10.134], [9.179, 6.497, 15.022], [0.478, 5.583, 22.16], [5.925, 2.185, 14.862], [9.268, 3.525, 16.683], [0.442, 1.504, 18.451], [2.229, 8.247, 21.055], [7.477, 5.584, 22.16], [9.409, 0.388, 18.991], [0.438, 8.053, 16.68], [7.479, 6.836, 20.576], [5.916, 10.031, 14.995], [9.227, 8.247, 21.058], [5.578, 0.478, 18.796], [7.476, 4.112, 20.772], [5.725, 2.996, 21.062], [0.477, 9.362, 20.772], [9.226, 4.436, 22.587], [7.479, 0.331, 22.166], [7.475, 1.585, 20.584], [4.791, 7.488, 14.243], [0.478, 0.33, 22.166], [5.732, 9.684, 22.587], [2.228, 4.434, 22.589], [0.199, 5.434, 18.688], [2.248, 2.505, 19.001], [7.48, 9.364, 20.769], [5.61, 7.725, 18.941], [7.098, 6.39, 18.384], [5.329, 5.181, 18.061], [5.722, 1.628, 22.538], [4.293, 2.228, 16.944], [2.226, 6.876, 22.527], [4.482, 0.969, 15.311], [5.727, 6.879, 22.53], [3.976, 5.583, 22.158], [3.72, 1.107, 18.464], [3.974, 4.11, 20.77], [9.225, 9.682, 22.59], [9.229, 1.626, 22.538], [3.121, 1.59, 12.257], [7.936, 9.777, 16.932], [5.293, 8.365, 15.906], [2.225, 1.624, 22.54], [8.949, 8.109, 16.31], [5.725, 4.438, 22.584], [2.17, 8.81, 17.203], [7.532, 2.134, 17.199], [0.197, 5.013, 16.73], [2.225, 2.993, 21.065], [0.477, 6.835, 20.574], [3.978, 6.836, 20.574], [2.23, 9.681, 22.585], [2.955, 1.198, 14.154], [9.23, 6.877, 22.532], [7.781, 4.772, 17.395], [6.934, 7.366, 16.593], [0.477, 1.583, 20.583], [3.599, 7.355, 16.739], [3.91, 9.919, 16.644], [9.225, 2.995, 21.063], [3.832, 6.431, 18.552], [3.974, 1.584, 20.582], [5.73, 8.247, 21.055], [9.122, 6.952, 18.412], [3.98, 0.331, 22.165], [3.982, 9.363, 20.771], [2.129, 5.422, 18.702], [7.535, 0.557, 18.377], [0.477, 4.11, 20.772], [8.326, 3.416, 14.949], [6.116, 3.711, 16.379], [9.081, 9.239, 14.58], [8.383, 4.983, 13.689], [7.788, 0.9, 14.731], [10.333, 1.862, 16.615], [8.871, 4.097, 12.02], [0.584, 6.217, 14.811], [0.372, 4.806, 13.384], [0.93, 8.042, 14.035]]}, "structure_after_r2SCAN": {"cell_angstrom": [10.5, 10.5, 28.0], "elements": "O O O Si O Si O Si O O O Si Si O Si O Si O O Si O O O Si Si O O O Si Si O Si O Si O Si O Si O Si O O Si O Si O O O O Si O O O O O O O O O O Si O Si O Si O O O O O Si O O O O O Hf O Hf Hf Hf Hf O O O O Hf O O Hf O O Hf O O Hf O O Hf O O O Hf O O O O Hf O Hf Hf O O O Hf O Hf O Hf O Hf O O Hf O O O O O O O O O O Hf Hf O Hf O Hf O O Hf O O Gd O Sc Gd O O Sc O O", "tags": "0001011001011100000101101101110001101010100110110100101011000011010100011111211122112121222222122211211121212212221112121112222121121121221221121111111111", "positions_angstrom": [[5.747, 2.725, 7.754], [1.735, 3.892, 5.785], [0.318, 4.396, 7.932], [6.224, 3.13, 9.232], [6.294, 5.914, 7.614], [4.827, 4.048, 11.61], [0.893, 4.077, 10.516], [0.259, 4.372, 6.304], [9.318, 0.576, 5.523], [6.822, 5.379, 13.888], [5.131, 6.697, 5.518], [10.338, 8.636, 13.395], [0.496, 5.165, 9.383], [0.681, 2.117, 12.242], [8.843, 1.992, 6.184], [10.344, 5.91, 5.901], [7.461, 5.685, 8.716], [9.013, 8.357, 6.163], [1.593, 8.544, 7.887], [6.78, 7.874, 10.642], [6.5, 4.325, 5.563], [5.707, 8.847, 9.916], [10.298, 10.11, 12.633], [5.953, 2.95, 6.165], [1.714, 7.894, 9.355], [6.499, 7.599, 12.214], [3.918, 0.04, 8.75], [0.441, 8.384, 10.231], [9.647, 7.56, 10.748], [4.302, 8.959, 9.107], [9.634, 3.344, 5.694], [9.035, 6.769, 6.365], [1.346, 0.962, 8.556], [10.717, 3.689, 11.955], [3.44, 3.313, 12.015], [6.416, 5.857, 5.984], [1.9, 0.224, 11.172], [2.049, 9.017, 6.405], [6.613, 1.805, 10.058], [10.226, 0.905, 8.587], [6.868, 6.384, 10.025], [4.352, 7.884, 7.857], [3.193, 3.701, 6.513], [1.663, 6.279, 9.2], [5.832, 6.443, 13.177], [0.735, 9.336, 5.547], [3.1, 8.365, 10.032], [6.093, 3.184, 12.19], [9.304, 1.963, 7.753], [6.391, 1.631, 11.674], [8.743, 6.346, 7.938], [9.842, 10.011, 7.86], [10.04, 2.898, 18.508], [4.4, 3.028, 5.6], [8.302, 8.396, 10.386], [3.531, 5.275, 6.994], [5.031, 3.969, 9.985], [4.831, 5.55, 12.239], [7.236, 1.981, 5.848], [2.794, 10.474, 6.512], [9.833, 9.723, 6.26], [7.792, 6.409, 5.41], [0.379, 0.642, 11.49], [7.596, 0.898, 12.397], [3.943, 6.858, 6.62], [9.932, 0.868, 10.195], [7.516, 4.09, 9.033], [9.652, 7.53, 12.378], [2.828, 7.73, 5.807], [3.059, 2.506, 7.635], [2.815, 0.906, 7.865], [4.965, 0.822, 11.869], [2.637, 7.603, 18.678], [2.126, -0.358, 17.778], [9.784, 6.041, 10.146], [9.485, 6.257, 14.892], [0.711, 5.031, 21.825], [6.118, 1.792, 14.521], [9.517, 3.028, 16.404], [0.684, 0.99, 18.1], [2.462, 7.695, 20.72], [7.71, 5.032, 21.825], [9.671, -0.206, 18.538], [0.758, 7.475, 16.462], [7.712, 6.284, 20.242], [6.227, 9.683, 14.842], [9.46, 7.695, 20.723], [5.847, 0.267, 18.557], [7.709, 3.56, 20.437], [5.958, 2.444, 20.727], [0.71, 8.81, 20.438], [9.459, 3.884, 22.252], [7.712, -0.221, 21.831], [7.708, 1.033, 20.25], [5.146, 7.264, 14.369], [0.711, -0.222, 21.832], [5.965, 9.132, 22.253], [2.461, 3.882, 22.255], [0.452, 4.904, 18.429], [2.466, 2.018, 18.67], [7.713, 8.812, 20.434], [5.846, 7.274, 18.575], [7.328, 5.824, 18.116], [5.564, 4.716, 17.775], [5.956, 1.076, 22.204], [4.56, 1.838, 16.623], [2.459, 6.324, 22.193], [4.744, 0.55, 15.042], [5.96, 6.327, 22.195], [4.209, 5.031, 21.823], [3.957, 0.683, 18.091], [4.207, 3.558, 20.435], [9.458, 9.13, 22.256], [9.462, 1.074, 22.204], [3.13, 1.371, 12.191], [7.699, 9.026, 16.939], [5.78, 8.124, 16.02], [2.458, 1.072, 22.206], [9.182, 7.627, 16.276], [5.958, 3.886, 22.249], [2.461, 8.377, 16.926], [7.831, 1.571, 16.748], [0.384, 4.554, 16.484], [2.458, 2.441, 20.73], [0.71, 6.283, 20.24], [4.211, 6.284, 20.24], [2.463, 9.129, 22.25], [3.107, 0.922, 14.062], [9.463, 6.325, 22.197], [8.045, 4.178, 17.267], [7.263, 6.702, 16.338], [0.71, 1.031, 20.248], [3.918, 7.013, 16.527], [4.268, 9.602, 16.597], [9.458, 2.443, 20.729], [4.06, 5.959, 18.215], [4.208, 1.032, 20.248], [5.963, 7.695, 20.721], [9.38, 6.465, 18.186], [4.213, -0.221, 21.831], [4.215, 8.811, 20.437], [2.368, 4.939, 18.362], [7.758, 0.143, 18.098], [0.71, 3.558, 20.438], [8.508, 3.177, 14.711], [6.381, 3.422, 15.898], [9.374, 8.986, 14.703], [8.694, 4.835, 13.536], [8.05, 0.54, 14.407], [10.62, 1.409, 16.266], [9.122, 3.832, 11.91], [0.921, 6.056, 14.74], [0.597, 4.639, 13.255], [1.195, 7.908, 13.876]]}, "run_times": ["melt and quench of 2 cells with the learned potential PET-MAD, 64 runs (154 atoms): 2,725 to 5,747 s each on 4 vCPUs (AMD EPYC, Intel Xeon).", "r²SCAN relaxation in VASP, 128 runs (154 atoms): 889 to 4,118 s each on 16 vCPUs (AMD EPYC, Intel Xeon).", "HSE06 single point in VASP, 4 runs (154 atoms): 1,072 to 1,148 s each on 16 vCPUs (AMD EPYC, Intel Xeon)."]}